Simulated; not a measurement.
{"formula": "YMg4Ag2", "space_group": "Cmmm", "property": "plasma frequency and Fermi velocity", "method": {"name": "r²SCAN", "program": "The DFT code and BoltzTraP2 26.3.1", "known_error": "In our tests on 28 metals, its plasma frequencies missed the measured ones by 13% in the median and were mostly too high, most of all in the magnets Fe and FeSn, at 1.7 and 2.6 times the measured."}, "notes": ["BoltzTraP2 interpolated the bands from 4232 irreducible k-points. The sums over the Fermi surface are at 300 K, without spin–orbit coupling. The plasma frequency is Drude's, unscreened. All electrons are taken to have one mean free path λ, which isn't calculated. Correlations that make electrons heavier are left out."], "values": {"plasma_frequency_eV": 6.25, "rms_fermi_velocity_1e5_m_per_s": 8.24, "resistivity_times_mean_free_path_1e-16_ohm_m2": 10.9, "lowest_plasma_frequency_eV": 5.46, "highest_plasma_frequency_eV": 6.61, "resistivity_times_mean_free_path_along_best_axis_1e-16_ohm_m2": 9.78, "resistivity_times_mean_free_path_along_worst_axis_1e-16_ohm_m2": 13.5}, "structure": {"cell": {"a": 4.281, "b": 17.161, "c": 4.239}, "sites": [["Y", "2a", 0, 0, 0], ["Mg", "4i", 0, 0.3203, 0], ["Mg", "4j", 0, 0.179, 0.5], ["Ag", "4j", 0, 0.4224, 0.5]], "relaxed_in": "r²SCAN", "starting_structure": "a calculated one from the Alexandria database"}, "ground_state": {"method": "r²SCAN", "program": "dft", "energy_above_hull_meV_per_atom": 55, "magnetic_order": "none"}, "notes_on_the_results": {"notes": ["The plasma frequency is 6.61 eV along c, 6.59 along a and 5.46 along b, with a root mean square of 6.25. On their own k-mesh, these sums have 0.49 states per eV and atom at the Fermi level.", "The resistivity times λ is 9.78 × 10⁻¹⁶ Ω m² along a, 10.0 along c and 13.5 along b, with a harmonic mean of 10.9."]}, "run_times": {"this_property": ["r²SCAN single point with band energies (7 atoms, 270 k-points, bands at 88 k-points): 20 s on 4 vCPUs (Intel Xeon).", "r²SCAN single point with band energies, 10 runs (7 atoms, 270 k-points): from 6 s (bands at 238 k-points) to 29 s (bands at 1,539 k-points) on 16 vCPUs, summing to 2.3 min.", "BoltzTraP2, band interpolation and Boltzmann transport, 4 runs (7 atoms, 6 bands): from 9 s (88 irreducible k-points) to 20 s (1,539 irreducible k-points) on 4 vCPUs (AMD EPYC), summing to 49 s.", "BoltzTraP2, band interpolation and Boltzmann transport (7 atoms, 6 bands, 4,232 irreducible k-points): 79 s on 32 vCPUs (AMD EPYC).", "Together these used 84 vCPU-minutes."]}}